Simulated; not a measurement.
{"formula": "Zr5O2N", "space_group": "C2/c", "property": "plasma frequency and Fermi velocity", "method": {"name": "r²SCAN", "program": "The DFT code and BoltzTraP2 26.3.1", "known_error": "In our tests on 28 metals, its plasma frequencies missed the measured ones by 13% in the median and were mostly too high, most of all in the magnets Fe and FeSn, at 1.7 and 2.6 times the measured."}, "notes": ["BoltzTraP2 interpolated the bands from 5351 irreducible k-points. The sums over the Fermi surface are at 300 K, without spin–orbit coupling. The plasma frequency is Drude's, unscreened. All electrons are taken to have one mean free path λ, which isn't calculated. Correlations that make electrons heavier are left out."], "structure": {"cell": {"a": 10.95, "b": 5.625, "c": 8.357, "beta": 110.89}, "sites": [["Zr", "4e", 0, 0.1672, 0.25], ["Zr", "8f", 0.0981, 0.3249, 0.9452], ["Zr", "8f", 0.2026, 0.163, 0.6482], ["O", "8f", 0.1005, 0.4988, 0.19], ["N", "4a", 0, 0, 0]], "relaxed_in": "r²SCAN", "starting_structure": "a calculated one from the Alexandria database"}, "values": {"plasma_frequency_eV": 1.9, "rms_fermi_velocity_1e5_m_per_s": 2.22, "resistivity_times_mean_free_path_1e-16_ohm_m2": 32.3, "lowest_plasma_frequency_eV": 1.43, "highest_plasma_frequency_eV": 2.34, "resistivity_times_mean_free_path_along_best_axis_1e-16_ohm_m2": 22.2, "resistivity_times_mean_free_path_along_worst_axis_1e-16_ohm_m2": 54.8}, "ground_state": {"method": "r²SCAN", "program": "dft", "energy_above_hull_meV_per_atom": 51, "magnetic_order": "none"}, "notes_on_the_results": {"notes": ["The plasma frequency is 2.34 eV at 17° from a, 1.83 at 17° from the normal to the ab plane and 1.43 along b, with a root mean square of 1.90. On their own k-mesh, these sums have 0.42 states per eV and atom at the Fermi level.", "The resistivity times λ is 22.2 × 10⁻¹⁶ Ω m² at 11° from a, 33.8 at 11° from the normal to the ab plane and 54.8 along b, with a harmonic mean of 32.3."]}, "run_times": {"this_property": ["r²SCAN single point with band energies, 11 runs (16 atoms, 192 k-points): from 8 s (bands at 112 k-points) to 83 s (bands at 2,017 k-points) on 16 vCPUs (AMD EPYC), summing to 7.7 min.", "BoltzTraP2, band interpolation and Boltzmann transport, 4 runs (16 atoms, 7 bands): from 3 s (112 irreducible k-points) to 21 s (2,017 irreducible k-points) on 4 vCPUs (AMD EPYC), summing to 33 s.", "BoltzTraP2, band interpolation and Boltzmann transport (16 atoms, 7 bands, 5,351 irreducible k-points): 97 s on 32 vCPUs (AMD EPYC).", "Together these used 2.9 vCPU-hours."]}}